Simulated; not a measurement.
{"defect": "a vacancy of O", "place": "4.4 Å from the electrode's outer plane at interface 1, in the monoclinic HfO₂", "stack": "monoclinic HfO₂(010) between TiN(001) electrodes", "series": ["A vacancy of O (4-fold in the interior), in a stack of monoclinic HfO₂(010) between TiN(001) electrodes, by its depth"], "model": "The clean cell has 288 atoms and an area of 107 Å², with sides of 10.6 and 10.7 Å. It repeats the electrode and the oxide with no vacuum, so it's a shorted capacitor with two interfaces, whose outer planes of metal are 21.5 Å apart. The electrode is 5 atomic planes of rock-salt TiN(001). It's strained by +2.5% and −3.0% in the plane, to fit the oxide, which has r²SCAN's lattice. The oxide has its exact formula, with no further oxygen for the electrode. From interface 1 to 2, its planes of 8 cations have 12, 12, 16, 16, 16, 16, 13 and 11 O atoms before, between and after them. The electrode has drawn O outwards, so that the oxide's outer layers are rebuilt and have O vacancies of their own. The learned potential PET-MAD annealed its faces from 2200 K, with springs that kept the electrode whole and the layers from mixing. r²SCAN took the lowest of 3 such stacks, tried 14 local disturbances on it (none of the last round lowered it by over 0.06 eV), and relaxed its atoms and period. It is one model, and a real interface has many structures. ", "method": "Plane-wave PAW DFT, with waves that fade out about a cutoff of 510 eV and end at 561, a shifted 2×2×1 k-mesh and 0.2 eV of Gaussian smearing, extrapolated to none. The meta-GGA r²SCAN and the screened hybrid HSE06 each relaxed all the atoms, and the meta-GGA LAK is a single point on r²SCAN's structures. Each functional's last run had a search for lower electronic states, and a free spin unless a note says otherwise. A hybrid gives the oxide the widest gap of these, and is the least suited to the metal. The learned potential PET-MAD relaxed 11 starts at this site. r²SCAN relaxed 2 of the resulting forms and the unrelaxed site, and then the lowest with its ions moved as for a higher and a lower charge. HSE06 began from r²SCAN's lowest, from any near rival of another charge, from the unrelaxed site, and with those moves if a level lay near the Fermi level. Before r²SCAN's lowest form was chosen, another learned potential relaxed 64 distortions of the best so far, and r²SCAN relaxed 2 of the new forms that it gave. The lattice is the clean stack's. Every formation energy includes r²SCAN's step to a 4×4×1 mesh, which is +0.00 eV. The oxide's band edges are its bulk's in the same functional, lined up by the potential at its inner atoms. The cell is neutral, so any charge on the defect comes from the electrodes, whose Fermi level sets it. Every value is for this cell's 9.4 × 10¹³ defects per cm², with no correction to a lone defect. Inside the oxide that density favours smaller charges, lowers a positive defect's levels and raises a negative one's. No value has vibrations or temperature.", "known_errors": "Against 10 measured barriers for electrons, in stacks with stoichiometric interfaces, HSE06 was 1.34 eV off on average (42% of their size), mostly too low. That failed our check, as it did no better between like cases than predicting no change. Against 8 measured barriers for electrons, in stacks with oxidised interfaces, HSE06 was 0.80 eV off on average (25% of their size), mostly too low. That failed our check, as it did no better between like cases than predicting no change. A defect's shift of the barrier had the measured sign in 9 of 9 cases in HSE06, as a median over sites, though 7 of those medians were under 0.1 eV. No formation energy or size of a shift was checked. Where this model's barriers differ from a real gate's, a defect inside the oxide can take another charge there, and its energy differs by about its charge times that. In r²SCAN, doubling the cell's area (at one k-point) lowered the formation energies of charged defects inside the oxide by 0.07 to 0.21 eV in HfO₂ (four cases, averaging 3.5% of their mean size) and by 0.4 to 0.5 eV in SiO₂ (three, 23%). It moved two in amorphous Al₂O₃ by −0.1 and +0.7 eV, the second of which had rebuilt the small cell's glass, and two at an interface by up to 0.06 eV. A harder search, from other random starts, agreed within 0.02 eV in 22 of 23 sampled cases, and lowered one O vacancy in a glass by 1.4 eV (23%). Both used only PET-MAD. Further starts from another learned potential lowered 5 of 50 cases by over 0.1 eV, by a median of 0.4 eV (19%) and up to 4.8, and the method says whether this case had those. No search annealed, so a lower form can still be missed, above all in a glass.", "notes": ["The barrier's shift is this form's, and not the defect's in general. In r²SCAN another form is 0.08 eV higher, and at this cell's density shifts it by +0.42 eV instead of +0.11.", "The clean oxide has filled states of its own in its gap, 0.6 eV under the Fermi level in r²SCAN."], "conventions": "A formation energy exchanges atoms with O₂ molecules. Edges and peaks count from the Fermi level, and the near atoms' places from the defect, with z rising through the oxide from interface 1 to 2. The barrier runs from the Fermi level to the oxide's conduction edge, and HSE06's is for its own relaxed stack. The bands' shift fades towards a far electrode because the two are shorted. The barrier's shift follows that of the bands back to the nearer interface, and a positive one raises the electrode's effective work function. A peak is one in the density of Kohn–Sham states on the oxide's atoms near the defect, between −5 and +2.8 eV, and isn't a charge transition level. An orbital of both spins that lay wholly on those atoms would count as two states. The energy of moving this site's O atom elsewhere is the vacancy's formation energy plus that of the O in its new place, in a separate cell with r²SCAN's structure, so the two don't interact. A negative scavenging energy means that the electrode's interior would take it. An O that is added at the interface often takes another's site and pushes that one along it or into the oxide, so its energy depends on this model's structure.", "the_site_in_the_clean_stack_in_r²SCAN": [{"atom": "O141", "bonds_angstrom": ["Hf 2.09", "Hf 2.11", "Hf 2.12", "Hf 2.43"], "bader_charge": -1.36}], "formation_energy_eV": {"HSE06": 5.97, "LAK": 6.18, "r²SCAN": 6.23}, "scavenging_energies_eV": {"on an inner site of the electrode's N, which is pushed towards the interface or into it": {"HSE06": 6.34, "LAK": 6.45, "r²SCAN": 6.32}, "in a vacancy of N that the electrode already has": {"HSE06": 1.96, "LAK": 1.74, "r²SCAN": 1.67}}, "shift_of_that_barrier_eV": {"HSE06": 0.1, "LAK": 0.12, "r²SCAN": 0.11}, "agreement_of_the_functionals": {"formation_energy": "the same sign in all, with a spread of 0.26 eV, or 4% of its mean size", "shift_of_the_barrier": "the same sign in all, with a spread of 0.02 eV, or 18% of its mean size"}, "relaxed_structure": {"HSE06": {"bonds_angstrom": {"Hf155": {"O145": 2.05, "O151": 2.05, "O171": 2.08, "O163": 2.13, "O167": 2.18}, "Hf136": {"O128": 2.0, "O123": 2.1, "O140": 2.16, "O151": 2.23, "O146": 2.25, "O126": 2.43}, "Hf158": {"O138": 1.97, "O174": 2.11, "O162": 2.17, "O168": 2.19, "O171": 2.22, "O140": 2.27}, "Hf129": {"O137": 2.0, "O123": 2.06, "O126": 2.07, "O145": 2.13, "O125": 2.34, "O122": 2.37, "N101": 2.67}}, "distances_across_the_vacancy_angstrom": {"Hf136–Hf129": {"now": 3.17, "clean": 3.32}, "Hf155–Hf136": {"now": 3.26, "clean": 3.35}, "Hf155–Hf158": {"now": 3.31, "clean": 3.36}, "Hf155–Hf129": {"now": 3.41, "clean": 3.43}, "Hf136–Hf158": {"now": 3.4, "clean": 3.64}, "Hf158–Hf129": {"now": 4.2, "clean": 4.14}}, "new_bonds_between_host_atoms_angstrom": {"O140–Hf158": 2.27}, "largest_move_of_a_host_atom_angstrom": {"within 5 Å": 0.69, "beyond": 0.11}, "near_atoms_angstrom": {"Hf136": [-1.08, -1.48], "Hf158": [-1.33, 0.72, 1.36], "Hf155": [1.3, -1.24, 0.99], "O140": [-2.23, -0.97, 0.15], "Hf129": [1.62, 0.95, -1.61], "O151": [-0.02, -2.49, 0.05], "O171": [0.04, -0.6, 2.51], "O126": [-0.33, 1.16, -2.29], "O145": [2.6, 0.02, 0.03], "O137": [1.14, 2.37, -0.29], "O123": [1.14, -0.96, -2.21], "O138": [-2.06, 1.9, -0.03], "O162": [0.33, 1.91, 2.08], "O146": [-2.66, -0.05, -2.27], "Hf134": [-2.1, 2.02, -2.01], "O167": [2.68, -0.49, 2.5], "O168": [-2.69, -0.52, 2.55], "O128": [-0.98, -2.85, -2.38], "O163": [1.43, -3.11, 2.0], "O174": [-2.14, 1.88, 2.94], "O122": [2.26, 3.09, -2.36], "O125": [3.85, 0.67, -2.26], "N101": [1.8, 1.0, -4.27]}}, "r²SCAN": {"bonds_angstrom": {"Hf155": {"O151": 2.05, "O145": 2.05, "O171": 2.08, "O163": 2.13, "O167": 2.18}, "Hf136": {"O128": 1.99, "O123": 2.1, "O140": 2.16, "O151": 2.23, "O146": 2.25, "O126": 2.42}, "Hf158": {"O138": 1.97, "O174": 2.11, "O162": 2.17, "O168": 2.18, "O171": 2.22, "O140": 2.26}, "Hf129": {"O137": 2.0, "O123": 2.06, "O126": 2.08, "O145": 2.12, "O125": 2.33, "O122": 2.36, "N101": 2.64}}, "distances_across_the_vacancy_angstrom": {"Hf136–Hf129": {"now": 3.18, "clean": 3.31}, "Hf155–Hf136": {"now": 3.25, "clean": 3.35}, "Hf155–Hf158": {"now": 3.31, "clean": 3.37}, "Hf155–Hf129": {"now": 3.41, "clean": 3.43}, "Hf136–Hf158": {"now": 3.39, "clean": 3.63}, "Hf158–Hf129": {"now": 4.21, "clean": 4.15}}, "new_bonds_between_host_atoms_angstrom": {"O140–Hf158": 2.26}, "largest_move_of_a_host_atom_angstrom": {"within 5 Å": 0.7, "beyond": 0.1}}}, "other_minima_without_the_electronic_search": {"HSE06": [{"eV_higher": 0.07}, {"eV_higher": 0.64}], "r²SCAN": [{"eV_higher": 0.08}, {"eV_higher": 0.67}]}, "electrons": {"HSE06": {"oxide_edges_nearest_the_defect_in_the_clean_stack_eV": {"valence": -4.62}, "those_edges_as_the_layer_of_defects_shifts_them_eV": {"valence": -4.6, "conduction": 1.09}, "peaks_that_it_adds_in_that_gap": [{"eV": -1.32, "state": "filled", "states_on_the_near_atoms": 1.7, "mostly_on": ["Hf155", "Hf136", "Hf158"]}], "bader_electrons_gained_by_the_electrode": 0.02, "bader_charges": {"Hf155": 2.17, "Hf136": 2.39, "Hf158": 2.56, "Hf129": 2.64}, "their_changes_from_the_clean_stack": {"Hf155": -0.57, "Hf136": -0.38, "Hf158": -0.18, "Hf129": -0.12}, "spin_on_the_near_atoms_muB": 0.0, "shift_of_the_oxide's_bands_eV_by_distance_from_that_interface": {"6 Å": 0.03, "9 Å": 0.07, "12 Å": 0.05, "14 Å": 0.03, "17 Å": 0.02}}, "LAK": {"oxide_edges_nearest_the_defect_in_the_clean_stack_eV": {"valence": -3.97}, "those_edges_as_the_layer_of_defects_shifts_them_eV": {"valence": -3.94, "conduction": 0.87}, "peaks_that_it_adds_in_that_gap": [{"eV": -1.1, "state": "filled", "states_on_the_near_atoms": 1.7, "mostly_on": ["Hf155", "Hf136", "Hf158"]}], "bader_electrons_gained_by_the_electrode": 0.01, "bader_charges": {"Hf155": 2.14, "Hf136": 2.39, "Hf158": 2.57, "Hf129": 2.66}, "their_changes_from_the_clean_stack": {"Hf155": -0.6, "Hf136": -0.39, "Hf158": -0.17, "Hf129": -0.1}, "spin_on_the_near_atoms_muB": 0.0, "shift_of_the_oxide's_bands_eV_by_distance_from_that_interface": {"6 Å": 0.04, "9 Å": 0.08, "12 Å": 0.06, "14 Å": 0.04, "17 Å": 0.03}}, "r²SCAN": {"oxide_edges_nearest_the_defect_in_the_clean_stack_eV": {"valence": -3.81}, "those_edges_as_the_layer_of_defects_shifts_them_eV": {"valence": -3.78, "conduction": 0.8}, "peaks_that_it_adds_in_that_gap": [{"eV": -0.94, "state": "filled", "states_on_the_near_atoms": 1.7, "mostly_on": ["Hf155", "Hf136", "Hf158"]}], "bader_electrons_gained_by_the_electrode": 0.02, "bader_charges": {"Hf155": 2.15, "Hf136": 2.35, "Hf158": 2.51, "Hf129": 2.6}, "their_changes_from_the_clean_stack": {"Hf155": -0.55, "Hf136": -0.38, "Hf158": -0.18, "Hf129": -0.11}, "spin_on_the_near_atoms_muB": 0.0, "shift_of_the_oxide's_bands_eV_by_distance_from_that_interface": {"6 Å": 0.03, "9 Å": 0.07, "12 Å": 0.05, "14 Å": 0.03, "17 Å": 0.02}}}, "run_times": ["search of the defect's forms with the learned potential PET-MAD, 5 runs (287 to 289 atoms): 107 to 526 s each on 16 vCPUs (AMD EPYC).", "relaxation with r²SCAN, 19 runs (287 to 289 atoms): 193 to 729 s each on 16 vCPUs (AMD EPYC).", "single point with r²SCAN, 14 runs (287 to 289 atoms): 289 to 1,934 s each on 32 vCPUs (AMD EPYC, AMD EPYC 9755, Intel Xeon).", "relaxation with r²SCAN, 7 runs (287 atoms): 393 to 4,138 s each on 32 vCPUs (AMD EPYC, AMD EPYC 9755, Intel Xeon).", "relaxations with a learned potential, and not DFT, 5 runs (287 to 289 atoms): 9 to 16 s each on one shared H100.", "single point with HSE06, 6 runs (287 to 289 atoms): 215 to 312 s each on one H200.", "relaxation with HSE06 (288 atoms): 38 s on one H200.", "relaxation with HSE06, 5 runs (287 atoms): 1,235 to 4,262 s each on 60 vCPUs (AMD EPYC, Intel Xeon).", "single point with HSE06, 2 runs (287 atoms): 218 to 221 s each on one H100.", "single point with LAK, 8 runs (287 to 289 atoms): 785 to 2,669 s each on 32 vCPUs (AMD EPYC, AMD EPYC 9755, Intel Xeon).", "survey of an interstitial's places with the learned potential PET-MAD, 2 runs (289 atoms): 107 to 192 s each on 16 vCPUs (AMD EPYC).", "single point with PBEsol, 5 runs (287 to 289 atoms): 450 to 705 s each on 32 vCPUs (AMD EPYC)."]}